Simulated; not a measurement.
{"formula": "Cs2Ti5O11", "space_group": "C2/m", "property": "spin–orbit splittings at the band edges", "method": {"name": "r²SCAN with spin–orbit coupling", "program": "dft", "known_error": "In our tests on 11 semiconductors with no atom heavier than tellurium, r²SCAN's split-off energies were typically 5% under the measured ones (in Carrier and Wei, arXiv:cond-mat/0403409), while its gaps are usually too narrow, and its spin splittings have had only one test against measurement (Sakano et al., arXiv:1205.3005)."}, "notes": ["The bands, and so the gap, were made self-consistent with spin–orbit coupling, with no atom moved.", "The crystal has an inversion, which with time reversal keeps every level twofold, so no band's spins are split.", "Coordinates of k are in the reciprocal axes of the conventional cell.", "The remaining notes are on the crystal's structure and ground state.", "In a wide-gap oxide of Ti, V, Nb, Ta, Mo or W, the gap in r²SCAN is typically 0 to 15% below the measured edge of absorption, by our tests."], "structure": {"cell": {"a": 22.633, "b": 3.804, "c": 14.943, "beta": 118.55}, "sites": [["Cs", "4i", 0.0223, 0, 0.3344], ["Cs", "4i", 0.0915, 0, 0.0265], ["Ti", "4i", 0.2478, 0, 0.8637], ["Ti", "4i", 0.2805, 0, 0.6839], ["Ti", "4i", 0.3086, 0, 0.506], ["Ti", "4i", 0.3388, 0, 0.3298], ["Ti", "4i", 0.3655, 0, 0.1443], ["O", "4i", 0.1595, 0, 0.8598], ["O", "4i", 0.1888, 0, 0.6893], ["O", "4i", 0.2167, 0, 0.5168], ["O", "4i", 0.2448, 0, 0.346], ["O", "4i", 0.2717, 0, 0.1709], ["O", "4i", 0.3074, 0, 0.9927], ["O", "4i", 0.3188, 0, 0.8184], ["O", "4i", 0.3486, 0, 0.6458], ["O", "4i", 0.3768, 0, 0.4744], ["O", "4i", 0.4044, 0, 0.2992], ["O", "4i", 0.4415, 0, 0.1464]], "relaxed_in": "r²SCAN", "starting_structure": "a calculated one from the Materials Cloud three-dimensional crystals database, as copied in the data set Massive Atomic Diversity"}, "values": {"r²SCAN_gap_without_the_coupling_eV": 3.43, "r²SCAN_gap_with_the_coupling_eV": 3.43, "valence_top_at": "near k = (1, 0.44, 0)", "conduction_bottom_at": "near k = (0.17, 0, 0.33)", "valence_spin_splitting_meV": 0, "valence_spin_splitting_coefficient_α_eV_Å": 0, "conduction_spin_splitting_meV": 0, "conduction_spin_splitting_coefficient_α_eV_Å": 0}, "ground_state": {"method": "r²SCAN", "program": "dft", "energy_above_hull_meV_per_atom": 0, "magnetic_order": "none"}, "notes_on_the_results": {"notes": ["Without the coupling, neither edge is a threefold level that lies clear of the other bands, so no split-off energy is given."]}, "run_times": {"this_property": ["r²SCAN+SOC single point with band energies (36 atoms, 24 k-points, with a search for the band edges over many further k-points): 41 s on 16 vCPUs (AMD EPYC)."]}}